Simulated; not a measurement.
{"formula": "KCrBr2F", "space_group": "P4/mmm", "property": "magnetic ground state among collinear orders", "method": {"name": "r²SCAN+U+rVV10 (U = 1 eV on Cr)", "program": "dft", "known_error": "On oxides and halides with a U in our tests, it told rightly whether a magnet has a net moment or is an antiferromagnet in 158 of 184, missed measured ordered moments by 0.3 μB on average, and gave an order to 10 of 11 that really have none. Its competing phases and elements may have used any of our builds. Put on one zero, their energies agreed within 0.13 meV per atom in nine of ten, but about one magnetic run in fifty ended in another state."}, "notes": ["The moments are spins alone, and a site's is that within a sphere whose radius is about 0.4 of its atom's shortest bond."], "caution": "Some of these results are doubtful; see the notes after them.", "structure": {"cell": {"a": 5.439, "c": 3.926}, "sites": [["K", "1a", 0, 0, 0], ["Cr", "1d", 0.5, 0.5, 0.5], ["Br", "2e", 0, 0.5, 0.5], ["F", "1c", 0.5, 0.5, 0]], "relaxed_in": "r²SCAN+U+rVV10 (U = 1 eV on Cr)", "starting_structure": "a calculated one from the Alexandria database"}, "values": {"magnetic_order": "antiferromagnetic", "kind_of_order_is_decided_in_this_method": true, "net_moment_μB_per_formula_unit": 0.0, "site_moments_μB": {"Cr": [3.07, -3.07]}, "list_of_orders": [{"order": "the ground state's order (spins opposed in all of the Cr–Cr pairs at 3.93 Å and none at 5.44 Å)", "energy_meV_per_magnetic_atom": -17.7}, {"order": "spins opposed in all of the Cr–Cr pairs at 3.93 Å and half at 5.44 Å", "energy_meV_per_magnetic_atom": -8.7}, {"order": "parallel spins", "energy_meV_per_magnetic_atom": 0}, {"order": "spins opposed in all of the Cr–Cr pairs at 3.93 Å and all at 5.44 Å", "energy_meV_per_magnetic_atom": 6.5}]}, "ground_state": {"method": "r²SCAN+U+rVV10", "program": "dft", "energy_above_hull_meV_per_atom": 9}, "notes_on_the_results": {"notes": ["By their coarse meshes of k-points, the list's energies can be several meV off.", "The lowest calculated mixture of competing phases rests on the fitted energy of Cr, with which that metal's compounds are usually off by 0.1 eV for each of its atoms, and seldom by over 0.3. Alloys and other metal-rich compounds of Cr are left out in r²SCAN+U+rVV10, and one of them might lower the mixture.", "Spins are opposed in all of the Cr–Cr pairs at 3.93 Å and in none at 5.44 Å. The spins form alternating (001) layers, 3.9 Å apart. The pairs that Br or F bridges at over 140° are Cr–F–Cr at 3.93 Å (180°), all opposed; and Cr–Br–Cr at 5.44 Å (180°), all parallel.", "This is the lowest state found from six collinear starts. The list's distances and energies, per Cr, are from rougher runs with fewer k-points, on the structure relaxed from parallel spins. With the two compared states relaxed and with the full k-points, this state lies 14.3 meV per Cr below parallel spins. The list leaves out further states, from +9.3 up.", "The Cr ions lie on a symmetry axis and, by a rough count from the net moment, may have their d level partly filled, and no run started from a Jahn–Teller distortion that alternates from ion to ion. So r²SCAN+U+rVV10 could have missed a gap that needs such a distortion, or an order of the orbitals or charges.", "The electrons with a U may settle in several states, and this is the lowest that a search found in this cell.", "The crystal comes out as a metal with its U, which suits insulators: a U favours moments, and an order of charges or orbitals that would open a gap can be missed."]}}